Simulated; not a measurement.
{"formula": "La2Co2In", "space_group": "Cmmm", "property": "plasma frequency and Fermi velocity", "method": {"name": "r²SCAN", "program": "The DFT code and BoltzTraP2 26.3.1", "known_error": "In our tests on 28 metals, its plasma frequencies missed the measured ones by 13% in the median and were mostly too high, most of all in the magnets Fe and FeSn, at 1.7 and 2.6 times the measured."}, "notes": ["BoltzTraP2 interpolated the bands from 1035 irreducible k-points. The sums over the Fermi surface are at 300 K, without spin–orbit coupling. The plasma frequency is Drude's, unscreened. All electrons are taken to have one mean free path λ, which isn't calculated. Correlations that make electrons heavier are left out.", "These are the figures of the magnetic order that is given, and can change much with that order.", "The remaining notes are on the crystal's structure and ground state.", "r²SCAN puts the magnetic metals Cr, Fe and Co too low in energy beside many of their compounds, so one that has been made can seem unstable, most of all where that element is among its competing phases.", "r²SCAN can give a metal moments that are too large, or that the real one lacks, and can choose the wrong order."], "caution": "The crystal's structure or ground state is in some doubt; see the notes after the results.", "values": {"plasma_frequency_eV": 2.79, "rms_fermi_velocity_1e5_m_per_s": 4.01, "resistivity_times_mean_free_path_1e-16_ohm_m2": 27.1, "lowest_plasma_frequency_eV": 1.81, "highest_plasma_frequency_eV": 3.34, "resistivity_times_mean_free_path_along_best_axis_1e-16_ohm_m2": 19.4, "resistivity_times_mean_free_path_along_worst_axis_1e-16_ohm_m2": 53.6}, "structure": {"cell": {"a": 3.961, "b": 14.374, "c": 4.223}, "sites": [["La", "4i", 0, 0.1338, 0], ["Co", "4j", 0, 0.2878, 0.5], ["In", "2c", 0.5, 0, 0.5]], "relaxed_in": "r²SCAN", "starting_structure": "a calculated one from the Alexandria database"}, "ground_state": {"method": "r²SCAN", "program": "dft", "energy_above_hull_meV_per_atom": 61, "magnetic_order": "antiferromagnetic"}, "notes_on_the_results": {"notes": ["The plasma frequency is 3.34 eV along a, 2.98 along c and 1.81 along b, with a root mean square of 2.79. On their own k-mesh, these sums have 0.45 states per eV and atom at the Fermi level.", "The resistivity times λ is 19.4 × 10⁻¹⁶ Ω m² along a, 24.6 along c and 53.6 along b, with a harmonic mean of 27.1.", "The remaining notes are on the crystal's structure and ground state.", "Learned potentials relaxed some other structures of this formula and put them higher, and DFT didn't calculate them, so one may still be lower."]}, "run_times": {"this_property": ["r²SCAN single point with band energies, 8 runs (10 atoms, 400 k-points, spin-polarised): from 25 s (bands at 66 k-points) to 49 s (bands at 518 k-points) on 16 vCPUs (AMD EPYC), summing to 5.5 min.", "BoltzTraP2, band interpolation and Boltzmann transport, 4 runs (10 atoms, 12 bands): from 3 s (66 irreducible k-points) to 11 s (1,035 irreducible k-points) on 4 vCPUs (AMD EPYC), summing to 23 s.", "Together these used 89 vCPU-minutes."]}}